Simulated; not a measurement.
{"series": "a molecule that passivates one dangling bond and frees an H atom (at H183, a dangling bond on C, backed by three C (a C on a Si site of the top layer)) in a stack of SiO₂ on the polar faces of 4H-SiC (model 4), by the molecule", "what_changes": "the molecule", "about": "These values are gathered from the members' own records, and the series may have further members that aren't given here. A pair of members is compared in the methods that have both. The methods disagree on it if two put it in opposite orders, each by more than any stated margin, and it's otherwise too close to tell if one is within that margin. Signs are counted likewise. A percentage is null where the mean size is within the margin. Agreement between methods doesn't show that they're right.", "quantities": [{"quantity": "the barrier from the start, in eV", "methods_and_checks": ["Plane-wave PAW DFT, with waves that fade out about a cutoff of 510 eV and end at 561, the one k-point (¼, ¼, ¼) and 0.01 eV of Gaussian smearing. A learned potential proposed each route, and r²SCAN and HSE06 each relaxed its ends and its elastic band, unless a member's note says otherwise. The other hybrids are single points on HSE06's path, and the other functionals on r²SCAN's. Each member has its own lowest route, so the partner atoms can differ, as well as what the series changes. A route has a start and an end. Each is this route's own local minimum, with the reactants or the products side by side, and their lowest form can lie well under it. A site alone was relaxed once from the clean stack's structure, with no search for lower forms. Against 10 measured activation energies of H₂'s reaction with dangling bonds and of the H's loss, with zero-point terms, HSE06 was 0.35 eV off on average (16% of their size). That missed our marks, but beat predicting no change between like cases. The others' mean misses were: HISS 0.36 eV (17%), r²SCAN 0.39 eV (18%). At the Si and Ge of a channel, its barriers counted from H₂ in the gas were on average 0.33 eV too low (21%), and its energies to free an H atom 0.48 eV too high (18%). Some of the measured barriers count from H₂ dissolved in the oxide, which could move that first error by 0.1 eV (6%) either way. Those are all in Si, SiGe, SiC or SiO₂, and no other material's, passivant's or step's energy was checked."], "members": [{"member": "HCl", "HSE06": 1.42, "HISS": 1.51, "LC-ωPBE": 1.45, "r²SCAN": 1.37, "r²SCAN+rVV10": 1.33, "RPBE": 1.4}, {"member": "HF", "HSE06": 2.69, "HISS": 2.89, "LC-ωPBE": 2.82, "r²SCAN": 2.49, "r²SCAN+rVV10": 2.44, "RPBE": 2.47}, {"member": "H₂", "HSE06": 0.56, "HISS": 0.62, "LC-ωPBE": 0.6, "r²SCAN": 0.56, "r²SCAN+rVV10": 0.55, "RPBE": 0.6}, {"member": "H₂O", "HSE06": 2.4, "HISS": 2.62, "LC-ωPBE": 2.55, "r²SCAN": 2.27, "r²SCAN+rVV10": 2.23, "RPBE": 2.25}, {"member": "H₂S", "note": "In HSE06 and r²SCAN the H that is given off ends bonded to Si171, and not as a free atom.", "HSE06": 1.02, "HISS": 1.05, "LC-ωPBE": 0.97, "r²SCAN": 1.03, "r²SCAN+rVV10": 1.0, "RPBE": 1.12}], "agreement": {"margin": 0.05, "all methods": {"on_each_member's_sign": {"agree": 5, "disagree": 0}, "on_each_pair's_order": {"agree": 10, "disagree": 0}}, "HISS against HSE06": {"on_each_member's_sign": {"agree": 5, "disagree": 0}, "on_each_pair's_order": {"agree": 10, "disagree": 0}, "mean_difference": 0.12, "mean_absolute_difference_as_percent_of_the_mean_size": 7.4, "mean_absolute_difference_in_changes_between_members_as_percent_of_their_mean_size": 9.2}, "LC-ωPBE against HSE06": {"on_each_member's_sign": {"agree": 5, "disagree": 0}, "on_each_pair's_order": {"agree": 10, "disagree": 0}, "mean_difference": 0.06, "mean_absolute_difference_as_percent_of_the_mean_size": 4.9, "mean_absolute_difference_in_changes_between_members_as_percent_of_their_mean_size": 8.9}, "r²SCAN against HSE06": {"on_each_member's_sign": {"agree": 5, "disagree": 0}, "on_each_pair's_order": {"agree": 10, "disagree": 0}, "mean_difference": -0.074, "mean_absolute_difference_as_percent_of_the_mean_size": 4.8, "mean_absolute_difference_in_changes_between_members_as_percent_of_their_mean_size": 9.8}, "r²SCAN+rVV10 against HSE06": {"on_each_member's_sign": {"agree": 5, "disagree": 0}, "on_each_pair's_order": {"agree": 10, "disagree": 0}, "mean_difference": -0.108, "mean_absolute_difference_as_percent_of_the_mean_size": 6.7, "mean_absolute_difference_in_changes_between_members_as_percent_of_their_mean_size": 11.2}, "RPBE against HSE06": {"on_each_member's_sign": {"agree": 5, "disagree": 0}, "on_each_pair's_order": {"agree": 10, "disagree": 0}, "mean_difference": -0.05, "mean_absolute_difference_as_percent_of_the_mean_size": 6.6, "mean_absolute_difference_in_changes_between_members_as_percent_of_their_mean_size": 14.7}}}, {"quantity": "the reverse barrier, in eV", "methods_and_checks": ["Plane-wave PAW DFT, with waves that fade out about a cutoff of 510 eV and end at 561, the one k-point (¼, ¼, ¼) and 0.01 eV of Gaussian smearing. A learned potential proposed each route, and r²SCAN and HSE06 each relaxed its ends and its elastic band, unless a member's note says otherwise. The other hybrids are single points on HSE06's path, and the other functionals on r²SCAN's. Each member has its own lowest route, so the partner atoms can differ, as well as what the series changes. A route has a start and an end. Each is this route's own local minimum, with the reactants or the products side by side, and their lowest form can lie well under it. A site alone was relaxed once from the clean stack's structure, with no search for lower forms. Against 10 measured activation energies of H₂'s reaction with dangling bonds and of the H's loss, with zero-point terms, HSE06 was 0.35 eV off on average (16% of their size). That missed our marks, but beat predicting no change between like cases. The others' mean misses were: HISS 0.36 eV (17%), r²SCAN 0.39 eV (18%). At the Si and Ge of a channel, its barriers counted from H₂ in the gas were on average 0.33 eV too low (21%), and its energies to free an H atom 0.48 eV too high (18%). Some of the measured barriers count from H₂ dissolved in the oxide, which could move that first error by 0.1 eV (6%) either way. Those are all in Si, SiGe, SiC or SiO₂, and no other material's, passivant's or step's energy was checked."], "members": [{"member": "HCl", "HSE06": 0.25, "HISS": 0.33, "LC-ωPBE": 0.39, "r²SCAN": 0.07, "r²SCAN+rVV10": 0.07, "RPBE": 0.05}, {"member": "HF", "HSE06": 0.97, "HISS": 1.17, "LC-ωPBE": 1.25, "r²SCAN": 0.78, "r²SCAN+rVV10": 0.77, "RPBE": 0.68}, {"member": "H₂", "HSE06": 0.18, "HISS": 0.28, "LC-ωPBE": 0.33, "r²SCAN": 0.1, "r²SCAN+rVV10": 0.11, "RPBE": 0.07}, {"member": "H₂O", "HSE06": 0.87, "HISS": 1.08, "LC-ωPBE": 1.15, "r²SCAN": 0.71, "r²SCAN+rVV10": 0.71, "RPBE": 0.61}, {"member": "H₂S", "note": "In HSE06 and r²SCAN the H that is given off ends bonded to Si171, and not as a free atom.", "HSE06": 2.32, "HISS": 2.53, "LC-ωPBE": 2.56, "r²SCAN": 2.3, "r²SCAN+rVV10": 2.27, "RPBE": 2.21}], "agreement": {"margin": 0.05, "all methods": {"on_each_member's_sign": {"agree": 4, "disagree": 0, "too_close_to_tell": 1}, "on_each_pair's_order": {"agree": 9, "disagree": 0, "too_close_to_tell": 1}}, "HISS against HSE06": {"on_each_member's_sign": {"agree": 5, "disagree": 0}, "on_each_pair's_order": {"agree": 9, "disagree": 0, "too_close_to_tell": 1}, "mean_difference": 0.16, "mean_absolute_difference_as_percent_of_the_mean_size": 17.4, "mean_absolute_difference_in_changes_between_members_as_percent_of_their_mean_size": 7.4}, "LC-ωPBE against HSE06": {"on_each_member's_sign": {"agree": 5, "disagree": 0}, "on_each_pair's_order": {"agree": 10, "disagree": 0}, "mean_difference": 0.218, "mean_absolute_difference_as_percent_of_the_mean_size": 23.7, "mean_absolute_difference_in_changes_between_members_as_percent_of_their_mean_size": 8.2}, "r²SCAN against HSE06": {"on_each_member's_sign": {"agree": 5, "disagree": 0}, "on_each_pair's_order": {"agree": 9, "disagree": 0, "too_close_to_tell": 1}, "mean_difference": -0.126, "mean_absolute_difference_as_percent_of_the_mean_size": 13.7, "mean_absolute_difference_in_changes_between_members_as_percent_of_their_mean_size": 8.8}, "r²SCAN+rVV10 against HSE06": {"on_each_member's_sign": {"agree": 5, "disagree": 0}, "on_each_pair's_order": {"agree": 9, "disagree": 0, "too_close_to_tell": 1}, "mean_difference": -0.132, "mean_absolute_difference_as_percent_of_the_mean_size": 14.4, "mean_absolute_difference_in_changes_between_members_as_percent_of_their_mean_size": 8.2}, "RPBE against HSE06": {"on_each_member's_sign": {"agree": 4, "disagree": 0, "too_close_to_tell": 1}, "on_each_pair's_order": {"agree": 9, "disagree": 0, "too_close_to_tell": 1}, "mean_difference": -0.194, "mean_absolute_difference_as_percent_of_the_mean_size": 21.1, "mean_absolute_difference_in_changes_between_members_as_percent_of_their_mean_size": 10.2}}}, {"quantity": "the reaction energy, in eV", "methods_and_checks": ["Plane-wave PAW DFT, with waves that fade out about a cutoff of 510 eV and end at 561, the one k-point (¼, ¼, ¼) and 0.01 eV of Gaussian smearing. A learned potential proposed each route, and r²SCAN and HSE06 each relaxed its ends and its elastic band, unless a member's note says otherwise. The other hybrids are single points on HSE06's path, and the other functionals on r²SCAN's. Each member has its own lowest route, so the partner atoms can differ, as well as what the series changes. A route has a start and an end. Each is this route's own local minimum, with the reactants or the products side by side, and their lowest form can lie well under it. A site alone was relaxed once from the clean stack's structure, with no search for lower forms. Against 10 measured activation energies of H₂'s reaction with dangling bonds and of the H's loss, with zero-point terms, HSE06 was 0.35 eV off on average (16% of their size). That missed our marks, but beat predicting no change between like cases. The others' mean misses were: HISS 0.36 eV (17%), r²SCAN 0.39 eV (18%). At the Si and Ge of a channel, its barriers counted from H₂ in the gas were on average 0.33 eV too low (21%), and its energies to free an H atom 0.48 eV too high (18%). Some of the measured barriers count from H₂ dissolved in the oxide, which could move that first error by 0.1 eV (6%) either way. Those are all in Si, SiGe, SiC or SiO₂, and no other material's, passivant's or step's energy was checked."], "members": [{"member": "HCl", "HSE06": 1.17, "HISS": 1.18, "LC-ωPBE": 1.06, "r²SCAN": 1.3, "r²SCAN+rVV10": 1.26, "RPBE": 1.35}, {"member": "HF", "HSE06": 1.72, "HISS": 1.73, "LC-ωPBE": 1.57, "r²SCAN": 1.71, "r²SCAN+rVV10": 1.67, "RPBE": 1.79}, {"member": "H₂", "HSE06": 0.38, "HISS": 0.34, "LC-ωPBE": 0.27, "r²SCAN": 0.46, "r²SCAN+rVV10": 0.44, "RPBE": 0.53}, {"member": "H₂O", "HSE06": 1.53, "HISS": 1.54, "LC-ωPBE": 1.4, "r²SCAN": 1.56, "r²SCAN+rVV10": 1.52, "RPBE": 1.64}, {"member": "H₂S", "note": "In HSE06 and r²SCAN the H that is given off ends bonded to Si171, and not as a free atom.", "HSE06": -1.3, "HISS": -1.48, "LC-ωPBE": -1.59, "r²SCAN": -1.27, "r²SCAN+rVV10": -1.27, "RPBE": -1.09}], "agreement": {"margin": 0.05, "all methods": {"on_each_member's_sign": {"agree": 5, "disagree": 0}, "on_each_pair's_order": {"agree": 10, "disagree": 0}}, "HISS against HSE06": {"on_each_member's_sign": {"agree": 5, "disagree": 0}, "on_each_pair's_order": {"agree": 10, "disagree": 0}, "mean_difference": -0.038, "mean_absolute_difference_as_percent_of_the_mean_size": 4.1, "mean_absolute_difference_in_changes_between_members_as_percent_of_their_mean_size": 6.0}, "LC-ωPBE against HSE06": {"on_each_member's_sign": {"agree": 5, "disagree": 0}, "on_each_pair's_order": {"agree": 10, "disagree": 0}, "mean_difference": -0.158, "mean_absolute_difference_as_percent_of_the_mean_size": 13.0, "mean_absolute_difference_in_changes_between_members_as_percent_of_their_mean_size": 5.6}, "r²SCAN against HSE06": {"on_each_member's_sign": {"agree": 5, "disagree": 0}, "on_each_pair's_order": {"agree": 10, "disagree": 0}, "mean_difference": 0.052, "mean_absolute_difference_as_percent_of_the_mean_size": 4.6, "mean_absolute_difference_in_changes_between_members_as_percent_of_their_mean_size": 4.6}, "r²SCAN+rVV10 against HSE06": {"on_each_member's_sign": {"agree": 5, "disagree": 0}, "on_each_pair's_order": {"agree": 10, "disagree": 0}, "mean_difference": 0.024, "mean_absolute_difference_as_percent_of_the_mean_size": 3.9, "mean_absolute_difference_in_changes_between_members_as_percent_of_their_mean_size": 4.9}, "RPBE against HSE06": {"on_each_member's_sign": {"agree": 5, "disagree": 0}, "on_each_pair's_order": {"agree": 10, "disagree": 0}, "mean_difference": 0.144, "mean_absolute_difference_as_percent_of_the_mean_size": 11.8, "mean_absolute_difference_in_changes_between_members_as_percent_of_their_mean_size": 4.9}}}, {"quantity": "the top's height over the separated reactants, with the site neutral, any molecule in the gas and any carrier at the band edge of 4H-SiC, in eV", "methods_and_checks": ["Plane-wave PAW DFT, with waves that fade out about a cutoff of 510 eV and end at 561, the one k-point (¼, ¼, ¼) and 0.01 eV of Gaussian smearing. A learned potential proposed each route, and r²SCAN and HSE06 each relaxed its ends and its elastic band, unless a member's note says otherwise. The other hybrids are single points on HSE06's path, and the other functionals on r²SCAN's. Each member has its own lowest route, so the partner atoms can differ, as well as what the series changes. A route has a start and an end. Each is this route's own local minimum, with the reactants or the products side by side, and their lowest form can lie well under it. A site alone was relaxed once from the clean stack's structure, with no search for lower forms. Against 10 measured activation energies of H₂'s reaction with dangling bonds and of the H's loss, with zero-point terms, HSE06 was 0.35 eV off on average (16% of their size). That missed our marks, but beat predicting no change between like cases. The others' mean misses were: HISS 0.36 eV (17%), r²SCAN 0.39 eV (18%). At the Si and Ge of a channel, its barriers counted from H₂ in the gas were on average 0.33 eV too low (21%), and its energies to free an H atom 0.48 eV too high (18%). Some of the measured barriers count from H₂ dissolved in the oxide, which could move that first error by 0.1 eV (6%) either way. Those are all in Si, SiGe, SiC or SiO₂, and no other material's, passivant's or step's energy was checked."], "members": [{"member": "HCl", "HSE06": 2.47, "HISS": 2.45, "LC-ωPBE": 2.43, "r²SCAN": 2.11, "r²SCAN+rVV10": 1.73, "RPBE": 3.12}, {"member": "HF", "HSE06": 2.66, "HISS": 2.81, "LC-ωPBE": 2.79, "r²SCAN": 2.24, "r²SCAN+rVV10": 2.01, "RPBE": 2.8}, {"member": "H₂", "HSE06": 0.76, "HISS": 0.78, "LC-ωPBE": 0.79, "r²SCAN": 0.68, "r²SCAN+rVV10": 0.55, "RPBE": 1.05}, {"member": "H₂O", "HSE06": 2.61, "HISS": 2.75, "LC-ωPBE": 2.72, "r²SCAN": 2.21, "r²SCAN+rVV10": 1.92, "RPBE": 2.94}, {"member": "H₂S", "note": "In HSE06 and r²SCAN the H that is given off ends bonded to Si171, and not as a free atom.", "HSE06": 2.52, "HISS": 2.41, "LC-ωPBE": 2.33, "r²SCAN": 2.21, "r²SCAN+rVV10": 1.77, "RPBE": 3.39}], "agreement": {"margin": 0.05, "all methods": {"on_each_member's_sign": {"agree": 5, "disagree": 0}, "on_each_pair's_order": {"agree": 4, "disagree": 6}}, "HISS against HSE06": {"on_each_member's_sign": {"agree": 5, "disagree": 0}, "on_each_pair's_order": {"agree": 8, "disagree": 0, "too_close_to_tell": 2}, "mean_difference": 0.036, "mean_absolute_difference_as_percent_of_the_mean_size": 4.0, "mean_absolute_difference_in_changes_between_members_as_percent_of_their_mean_size": 17.3}, "LC-ωPBE against HSE06": {"on_each_member's_sign": {"agree": 5, "disagree": 0}, "on_each_pair's_order": {"agree": 8, "disagree": 0, "too_close_to_tell": 2}, "mean_difference": 0.008, "mean_absolute_difference_as_percent_of_the_mean_size": 4.5, "mean_absolute_difference_in_changes_between_members_as_percent_of_their_mean_size": 20.1}, "r²SCAN against HSE06": {"on_each_member's_sign": {"agree": 5, "disagree": 0}, "on_each_pair's_order": {"agree": 6, "disagree": 0, "too_close_to_tell": 4}, "mean_difference": -0.314, "mean_absolute_difference_as_percent_of_the_mean_size": 14.2, "mean_absolute_difference_in_changes_between_members_as_percent_of_their_mean_size": 19.5}, "r²SCAN+rVV10 against HSE06": {"on_each_member's_sign": {"agree": 5, "disagree": 0}, "on_each_pair's_order": {"agree": 8, "disagree": 0, "too_close_to_tell": 2}, "mean_difference": -0.608, "mean_absolute_difference_as_percent_of_the_mean_size": 27.6, "mean_absolute_difference_in_changes_between_members_as_percent_of_their_mean_size": 29.7}, "RPBE against HSE06": {"on_each_member's_sign": {"agree": 5, "disagree": 0}, "on_each_pair's_order": {"agree": 4, "disagree": 4, "too_close_to_tell": 2}, "mean_difference": 0.456, "mean_absolute_difference_as_percent_of_the_mean_size": 20.7, "mean_absolute_difference_in_changes_between_members_as_percent_of_their_mean_size": 46.2}}}, {"quantity": "the reaction energy between the separated reactants and products, in eV", "methods_and_checks": ["Plane-wave PAW DFT, with waves that fade out about a cutoff of 510 eV and end at 561, the one k-point (¼, ¼, ¼) and 0.01 eV of Gaussian smearing. A learned potential proposed each route, and r²SCAN and HSE06 each relaxed its ends and its elastic band, unless a member's note says otherwise. The other hybrids are single points on HSE06's path, and the other functionals on r²SCAN's. Each member has its own lowest route, so the partner atoms can differ, as well as what the series changes. A route has a start and an end. Each is this route's own local minimum, with the reactants or the products side by side, and their lowest form can lie well under it. A site alone was relaxed once from the clean stack's structure, with no search for lower forms. Against 10 measured activation energies of H₂'s reaction with dangling bonds and of the H's loss, with zero-point terms, HSE06 was 0.35 eV off on average (16% of their size). That missed our marks, but beat predicting no change between like cases. The others' mean misses were: HISS 0.36 eV (17%), r²SCAN 0.39 eV (18%). At the Si and Ge of a channel, its barriers counted from H₂ in the gas were on average 0.33 eV too low (21%), and its energies to free an H atom 0.48 eV too high (18%). Some of the measured barriers count from H₂ dissolved in the oxide, which could move that first error by 0.1 eV (6%) either way. Those are all in Si, SiGe, SiC or SiO₂, and no other material's, passivant's or step's energy was checked."], "members": [{"member": "HCl", "HSE06": 2.15, "HISS": 2.06, "LC-ωPBE": 1.97, "r²SCAN": 2.04, "r²SCAN+rVV10": 1.74, "RPBE": 2.73}, {"member": "HF", "HSE06": 1.54, "HISS": 1.51, "LC-ωPBE": 1.4, "r²SCAN": 1.47, "r²SCAN+rVV10": 1.34, "RPBE": 1.82}, {"member": "H₂", "HSE06": 0.45, "HISS": 0.39, "LC-ωPBE": 0.34, "r²SCAN": 0.61, "r²SCAN+rVV10": 0.57, "RPBE": 0.7}], "agreement": {"margin": 0.05, "all methods": {"on_each_member's_sign": {"agree": 3, "disagree": 0}, "on_each_pair's_order": {"agree": 3, "disagree": 0}}, "HISS against HSE06": {"on_each_member's_sign": {"agree": 3, "disagree": 0}, "on_each_pair's_order": {"agree": 3, "disagree": 0}, "mean_difference": -0.06, "mean_absolute_difference_as_percent_of_the_mean_size": 4.3, "mean_absolute_difference_in_changes_between_members_as_percent_of_their_mean_size": 3.5}, "LC-ωPBE against HSE06": {"on_each_member's_sign": {"agree": 3, "disagree": 0}, "on_each_pair's_order": {"agree": 3, "disagree": 0}, "mean_difference": -0.143, "mean_absolute_difference_as_percent_of_the_mean_size": 10.4, "mean_absolute_difference_in_changes_between_members_as_percent_of_their_mean_size": 4.1}, "r²SCAN against HSE06": {"on_each_member's_sign": {"agree": 3, "disagree": 0}, "on_each_pair's_order": {"agree": 3, "disagree": 0}, "mean_difference": -0.00667, "mean_absolute_difference_as_percent_of_the_mean_size": 8.2, "mean_absolute_difference_in_changes_between_members_as_percent_of_their_mean_size": 15.9}, "r²SCAN+rVV10 against HSE06": {"on_each_member's_sign": {"agree": 3, "disagree": 0}, "on_each_pair's_order": {"agree": 3, "disagree": 0}, "mean_difference": -0.163, "mean_absolute_difference_as_percent_of_the_mean_size": 17.6, "mean_absolute_difference_in_changes_between_members_as_percent_of_their_mean_size": 31.2}, "RPBE against HSE06": {"on_each_member's_sign": {"agree": 3, "disagree": 0}, "on_each_pair's_order": {"agree": 3, "disagree": 0}, "mean_difference": 0.37, "mean_absolute_difference_as_percent_of_the_mean_size": 26.8, "mean_absolute_difference_in_changes_between_members_as_percent_of_their_mean_size": 19.4}}}]}